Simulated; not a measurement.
{"formula": "SiTe2", "space_group": "Ibam", "property": "relaxed structure and formation energy", "method": {"name": "r²SCAN+rVV10", "program": "dft", "known_error": "On crystals of molecules or chains in our tests, it missed measured formation enthalpies by 0.07 eV per atom and volumes by 3% on average. Its competing phases and elements may have used any of our builds. Put on one zero, their energies agreed within 0.13 meV per atom in nine of ten, but about one magnetic run in fifty ended in another state."}, "notes": ["The values with spin–orbit coupling rest on a further run, with no atom moved. All the others leave it out.", "The hull is built from a list of measured and predicted phases of these elements, in the same method. Most of those were relaxed by a learned potential and then loosely by DFT, which in a few left the potential's cell as it was.", "The formation energy is relative to diamond Si and trigonal Te.", "With spin–orbit coupling a gap in r²SCAN+rVV10 is usually too narrow, so it needn't be nearer the real one than the gap without."], "caution": "Some of these results are doubtful; see the notes after them.", "structure": {"cell": {"a": 6.79, "b": 9.488, "c": 6.438}, "sites": [["Si", "4a", 0, 0, 0.25], ["Te", "8j", 0.2185, 0.1326, 0]], "relaxed_in": "r²SCAN+rVV10", "before_relaxation": {"source": "a guess, made by putting other elements into a known structure and scaling its cell", "space_group": "Ibam", "cell": {"a": 6.025, "b": 9.713, "c": 5.877}, "sites": [["Si", "4a", 0, 0, 0.25], ["Te", "8j", 0.2116, 0.1234, 0]]}}, "values": {"formation_energy_eV_per_atom": -0.051, "energy_above_hull_meV_per_atom": 32, "cohesive_energy_eV_per_atom": 3.33, "band_gap_eV": 0.36, "gap_is_direct": false, "least_direct_gap_eV": 0.44, "density_g_per_cm3": 4.54, "volume_Å3_per_atom": 34.56, "magnetic_order": "none", "formation_energy_with_spin_orbit_eV_per_atom": -0.043, "band_gap_with_spin_orbit_eV": 0.22, "least_direct_gap_with_spin_orbit_eV": 0.46, "dimensions_of_bonding": 1, "is_polar": false, "nearest_neighbours_Å": {"Si–Te": 2.52}, "neighbours": {"Si": "4 Te at 2.52 Å [SiTe₄ tetrahedron, angles 101 to 120°]", "Te": "2 Si at 2.52 Å (79° apart)"}, "shortest_distances_of_other_pairs_Å": {"Si–Si": 3.22}, "lowest_mixture_of_other_formulas": [{"formula": "Si2Te3", "space_group": "P1", "share_of_atoms": 0.833, "formation_energy_eV_per_atom": -0.097, "structure_is_from": "our own calculations"}, {"formula": "Te", "share_of_atoms": 0.167}], "energy_above_that_mixture_meV_per_atom": 30}, "measured": ["Measured on SiTe2 (phase not stated): density 4.39 g/cm³.", "Measured on SiTe2 (CdI2 type, P-3m1): density 4.39 g/cm³ (pycnometry)."], "notes_on_the_results": {"notes": ["DFT reaches this structure both by itself and after a learned potential has taken the relaxation's first steps. No distortion of lower symmetry was looked for, except any that an order of spins or orbitals brings, so the crystal may be unstable against one.", "With a gap as narrow as this crystal's, r²SCAN+rVV10 can put the wrong valley lowest, as it does in Ge.", "Through its 4 Te, Si shares edges with 2 Si.", "The strongest bonds, judged by their lengths, form chains, and the shortest contact between those is Te–Te at 3.94 Å.", "The crystal lies 32 meV per atom above another structure of this formula, one built by analogy with a form of SiS₂, in space group P2_1/c, whose strongest bonds, judged by their lengths, form a three-dimensional network. That structure has a formation energy of −0.082 eV per atom and 32.6 Å³ per atom, and is listed with 36 atoms in its primitive cell. On its own mesh of k-points, that structure's gap is 1.0 eV in r²SCAN+rVV10.", "No moments survive from a start with parallel spins.", "The band gap is indirect, from a point near k = (0.7, 0, 0) to the zone-boundary point k = (0, 1, 0). At their nearest, the two edges' k-points lie 0.28 Å⁻¹ apart. The least direct gap lies at the zone-boundary point k = (0, 1, 0). Here k is in the reciprocal axes of the conventional cell.", "In r²SCAN+rVV10, a gap as narrow as this crystal's is often half the real one, or less."]}, "run_times": {"relaxation_and_ground_state": ["The learned potential PET-MAD, first guess at the structure, which DFT may not use (6 atoms): 17 s on 4 vCPUs (AMD EPYC).", "r²SCAN+rVV10 single point, 5 runs (6 atoms): from 5 s (4×4×4 k-mesh, light settings) to 9 s (4×4×4 k-mesh) on 4 vCPUs (AMD EPYC), summing to 39 s.", "r²SCAN+rVV10 relaxation, 4 runs (6 atoms): from 9 s (48 k-points, 5 steps) to 25 s (75 k-points, 9 steps) on 4 vCPUs (AMD EPYC), summing to 57 s.", "r²SCAN+rVV10 relaxation (6 atoms, 192 k-points, 2 steps): 6 s on 16 vCPUs (AMD EPYC).", "r²SCAN+rVV10 single point with band energies (6 atoms, 5×5×5 k-mesh, bands at 103 k-points): 7 s on 16 vCPUs (AMD EPYC).", "r²SCAN+rVV10 single point with band energies (6 atoms, 5×5×5 k-mesh, bands at 15 k-points): 11 s on 4 vCPUs (AMD EPYC).", "r²SCAN+rVV10+SOC single point with band energies, 2 runs (6 atoms, 4×4×4 k-mesh): 7 s (with a search for the band edges over many further k-points) and 8 s (bands at 11 k-points) on 16 vCPUs (AMD EPYC).", "Together these used 16 vCPU-minutes."]}}